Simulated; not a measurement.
{"formula": "MnP2S6", "space_group": "C2", "property": "altermagnetism and spin splitting", "method": {"name": "r²SCAN+rVV10", "program": "our DFT code", "known_error": "Its classing of a given order agreed with a second analysis for all 137 antiferromagnets in our tests, so it is as sure as the calculated order and structure."}, "notes": ["These values belong to the calculated collinear order, which may well not be the real one, and another order would have others.", "The remaining notes are on the crystal's structure and ground state.", "Without a U, the gap in r²SCAN+rVV10 of a compound with moments on an open d shell can be several times too narrow.", "r²SCAN+rVV10 can choose the wrong magnetic order, or give one to a crystal that really has none."], "caution": "The crystal's structure or ground state is in some doubt; see the notes after the results.", "values": {"is_altermagnet": false, "largest_spin_moment_within_a_sphere_μB": 3.09}, "structure": {"cell": {"a": 5.838, "b": 10.119, "c": 6.648, "beta": 106.48}, "sites": [["Mn", "2a", 0, 0, 0], ["P", "4c", 0.0549, 0.6671, 0.1684], ["S", "4c", 0.2249, 0.8428, 0.247], ["S", "4c", 0.231, 0.0057, 0.7564], ["S", "4c", 0.2418, 0.1523, 0.2439]], "relaxed_in": "r²SCAN+rVV10", "starting_structure": "a calculated one from the Alexandria database"}, "ground_state": {"method": "r²SCAN+rVV10", "program": "our DFT code", "energy_above_hull_meV_per_atom": 40, "magnetic_order": "antiferromagnetic", "kind_of_order_is_decided_in_this_method": false}, "repeats": [{"of": "an analysis of altermagnetism", "report": ["VASP calculated it again in r²SCAN+rVV10, from its magnetic order and with no atom moved. The largest moment in an atom's sphere is 3.10 μB, where it was 3.09.", "Spin symmetry: it isn't an altermagnet, since a translation takes one spin's atoms to the other's, which makes the two spins' bands the same at every k-point. None of the orders that the ground state searched is one.", "VASP made no search of its own for magnetic orders."], "run_times": {"this_calculation": ["VASP, r²SCAN+rVV10 single point (18 atoms, 16 k-points, spin-polarised, light settings): 7.9 min on 4 vCPUs (AMD EPYC).", "VASP, r²SCAN+rVV10 single point (18 atoms, 54 k-points, spin-polarised): 11 min on 16 vCPUs (AMD EPYC).", "Together these used 3.6 vCPU-hours."]}}], "notes_on_the_results": {"notes": ["In the calculated order, spins are parallel out to 5.84 Å, and opposed in all of the Mn–Mn pairs at 6.65 Å and in all at 7.50 Å. The real crystal's pattern can be another.", "It isn't an altermagnet, since a translation takes one spin's atoms to the other's, which makes the two spins' bands the same at every k-point. None of the orders that were searched is one.", "The remaining notes are on the crystal's structure and ground state.", "The magnetic order is undecided, since the lowest states are too close to rank with confidence.", "The gap depends on the order: in r²SCAN+rVV10 and on the same k-points, another state, with a net moment of 3.0 μB per formula unit, has a gap that is 0.14 eV narrower."]}}